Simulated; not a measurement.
{"title": "On CoCl₂(10-14) with one added CoCl₂ unit, one Co atom takes 1 CO", "sort": "ligand addition", "process": "A model of a step in thermal atomic layer etching. Materials and reagents are varied systematically, so this pair needn't be a known or workable etch.", "surface": "CoCl₂(10-14) with one added CoCl₂ unit. The reacting atom is the added Co. As prepared it has 4 Cl as neighbours, of which 1 Cl is terminal. But the starting surface here is a rebuilt form that a search found, 0.15 eV below the prepared one in r²SCAN+rVV10, in which the Co atom has moved 2.9 Å and has 4 Cl as neighbours.", "notation": "Each energy is that of its equation's right side less the left, so it's negative where energy is released. What isn't in square brackets is a gas.", "series": [{"series": "On chlorides, heavier halides and chlorinated surfaces, a metal atom takes 1 CO", "what_changes": "the surface", "here": "CoCl₂(10-14) with one added CoCl₂ unit"}, {"series": "On CoCl₂(10-14) with one added CoCl₂ unit, one Co atom takes 1 of a neutral base", "what_changes": "the ligand", "here": "CO"}, {"series": "On CoCl₂(10-14) with one added CoCl₂ unit, one Co atom takes one CO after another", "what_changes": "their number", "here": 1}], "method": {"slab": "The slab was cut from the crystal, at r²SCAN+rVV10's lattice, as a stoichiometric and nonpolar one whose ending the learned potential PET-MAD chose. Both its sides were relaxed in r²SCAN+rVV10 before its lowest atoms were held. One formula unit was then put on top, in the lowest place that the potential found, as a model of a rough surface. Its ions start in high spin, all parallel. The searches for lower electronic states keep that order, and no Hubbard U is used. For this record DFT relaxed all but the 18 held atoms of the slab's 75 (Co₂₅Cl₅₀), in a periodic cell of 12.70 by 12.70 Å at 67° (1.49 nm²) that is 30 Å high.", "dft": "Plane-wave PAW DFT in our DFT code, with a cutoff of 570 eV (around which the plane waves fade out), the Γ point alone, Gaussian smearing of 0.02 eV and a dipole correction. Each gas is one molecule in a box, at the same cutoff. Structures were converged on r²SCAN+rVV10's own forces, to 0.03 eV/Å unless a doubt says otherwise, by our optimiser, in which a learned potential only chooses the next point. Each energy is then a single point with a search for lower electronic states, magnetic ones included. The values in HSE06-D3(BJ), rev-vdW-DF2, RPBE and ωB97M-V are such single points on r²SCAN+rVV10's structures, and not those methods' own minima or saddles. RPBE has no dispersion term, so can put a state that dispersion binds, as it does a large adsorbed molecule, far too high.", "search": "Each changed surface was searched with the potential PET-MAD-S 1.6, learned from r²SCAN without spin, with D3(BJ) added, in 432 to 480 relaxations from random starts, short hot dynamics, ligands placed anew and hops of anions. That potential was shown Mg in place of Co, and Zn for the reacting atom, and in a second search Co itself there, for low spin. The lowest forms were then annealed and ranked again by a second learned potential, for further starts. Only forms in which every ligand is whole and bonded to the reacting atom, and no other metal atom has moved by over 1.6 Å, were counted. Those counts include a deeper search, from new starts and with more moves of anions, for the surface without its Co atom and 2 Cl. The vacancy was also searched without the limit on moves, which gained 0.1 eV at most. More starts were then made from these states' forms and their relatives' (with other ligands, or more or fewer, on this slab or a like one), and most were first relaxed and ranked with a second learned potential. Such a start led DFT to the given form of [the starting surface]. This record's counts and times leave out that ranking, and the starts that weren't kept. Molecules' shapes and spins were searched with the learned potential OrbMol-v2. DFT relaxed the lowest one or few of each, and its own lowest is given. A lower form may exist.", "crystal": "The bulk crystal is CoCl₂ in the space group R-3m, relaxed in r²SCAN+rVV10, with a 7×7×7 mesh of k-points. It starts as a ferromagnet, and its largest moment in μB ends at 2.7 in HSE06-D3(BJ), 2.5 in RPBE, 2.5 in rev-vdW-DF2, 2.6 in r²SCAN+rVV10 and 2.7 in ωB97M-V."}, "known_errors": ["This sort of step hasn't been checked against measurements on surfaces.", "A search with twice the effort and another seed led DFT to a form of one of the changed surfaces over 0.1 eV lower in 11 of 46 repeated cases (by up to 1.33 eV). Those repeats were made without any deeper search. On halides, slabs with 1.5 to 2.1 times the atoms changed 12 cases' energies by 0.076 eV on average (2.1% of their mean size), and by at most 0.22. VASP, on the same structures and where it found the same total moments, changed 26 cases' energies by 0.035 eV on average (1.3% of their mean size), and by at most 0.18. A finer k-mesh changed 24 cases' energies by 0.007 eV on average (0.2% of their mean size), and by at most 0.08.", "With two or more ligands on the atom, one search alone can miss a far lower form. ", "Molecules and crystals passed our check of the changes between like cases, against measured or tabulated enthalpies, which include the vibrations that these energies lack. r²SCAN+rVV10's mean errors, with their shares of the enthalpies' mean size, were 0.17 eV (5%) for 19 sublimations of halides, 0.10 eV (9%) for 13 gaseous dimers and adducts, 0.31 eV (33%) for 9 gas reactions that each exchange two to four F for Cl (half of it from InF₃ alone) and 0.33 eV (35%) for 4 reactions that form gaseous acetylacetonates. In the first two groups its values mostly lie above the enthalpies. On r²SCAN+rVV10's structures the four shares were 4, 8, 50 and 52% in HSE06-D3(BJ); 11, 10, 39 and 46% in rev-vdW-DF2; 43, 42, 41 and 53% in RPBE; 4, 5, 35 and 24% in ωB97M-V.", "Energies are electronic ones, extrapolated to no smearing, with no zero-point, thermal or entropy terms and no spin–orbit coupling. They hold for this slab and coverage, and the slab's size wasn't varied for this case.", "These are differences between minima. No barrier was calculated, nor any decomposition of the ligands, and each gas is the one written molecule, though some would condense or form larger ones."], "values": [{"quantity": "energy to take up the last ligand", "definition": "[the starting surface] + CO → [the surface with 1 CO on its Co atom]", "eV": {"r²SCAN+rVV10": -1.18, "HSE06-D3(BJ)": -0.91, "rev-vdW-DF2": -1.2, "RPBE": -0.94}, "agreement": "The 3 methods with dispersion agree on the sign, and span 0.29 eV, or 25% of r²SCAN+rVV10's value. RPBE, without dispersion, has the same sign as r²SCAN+rVV10."}, {"quantity": "energy for the atom to leave with its ligands", "definition": "[the surface with 1 CO on its Co atom] → [the surface without its Co atom and 2 Cl] + CoCl₂(CO)", "eV": {"r²SCAN+rVV10": 1.95, "HSE06-D3(BJ)": 2.22, "rev-vdW-DF2": 1.44, "RPBE": 0.5}, "agreement": "The 3 methods with dispersion agree on the sign, and span 0.78 eV, or 40% of r²SCAN+rVV10's value. RPBE, without dispersion, has the same sign as r²SCAN+rVV10."}, {"quantity": "energy for the atom to leave as its plain halide", "definition": "[the starting surface] → [the surface without its Co atom and 2 Cl] + CoCl₂", "eV": {"r²SCAN+rVV10": 1.56, "HSE06-D3(BJ)": 1.38, "rev-vdW-DF2": 1.44, "RPBE": 0.37, "ωB97M-V": 1.33}, "agreement": "The 4 methods with dispersion agree on the sign, and span 0.23 eV, or 15% of r²SCAN+rVV10's value. RPBE, without dispersion, has the same sign as r²SCAN+rVV10."}, {"quantity": "energy of the whole removal from this site", "definition": "[the starting surface] + CO → [the surface without its Co atom and 2 Cl] + CoCl₂(CO)", "eV": {"r²SCAN+rVV10": 0.77, "HSE06-D3(BJ)": 1.31, "rev-vdW-DF2": 0.25, "RPBE": -0.45, "ωB97M-V": 1.56}, "agreement": "The 4 methods with dispersion agree on the sign, and span 1.31 eV, or 170% of r²SCAN+rVV10's value. RPBE, without dispersion, has the opposite sign to r²SCAN+rVV10."}, {"quantity": "energy of the whole removal from the bulk crystal", "definition": "[one Co atom's share of the bulk crystal] + CO → CoCl₂(CO)", "eV": {"r²SCAN+rVV10": 1.51, "HSE06-D3(BJ)": 2.28, "rev-vdW-DF2": 0.69, "RPBE": -0.05, "ωB97M-V": 2.6}, "agreement": "The 4 methods with dispersion agree on the sign, and span 1.91 eV, or 126% of r²SCAN+rVV10's value. RPBE, without dispersion, has the opposite sign to r²SCAN+rVV10."}], "notes": ["For CoCl₂(CO), a form whose total moment is 2 μB larger lies only 0.00 eV higher in r²SCAN+rVV10. The other methods didn't calculate it.", "In rev-vdW-DF2 a slab has next to no gap where r²SCAN+rVV10 gives it one, so those values are less sure.", "HSE06-D3(BJ)'s values are less sure, since the program warned of the starting surface, the surface with 1 CO on its Co atom and the surface without its Co atom and 2 Cl (dispersion reference change)."], "states": {"about": "All of these are r²SCAN+rVV10's, unless a key names another method. An atom's number is its place in the cell, and a bonded neighbour is any atom within about 1.3 times the sum of the covalent radii. Atoms' moments are Hirshfeld's. A slab's gap and edges are those of the whole thin slab at its k-points, surface states and underside included, so they aren't the material's own. Where a molecule has no bound empty level, its LUMO is a state of its box. The dipole is the whole cell's, and is positive where its positive end is on top. Numbers differ from state to state. Positions are those of the reacting atom, its ligands and their bonded neighbours, or of the atoms around a vacancy, with the vacuum along +z.", "each": [{"state": "the starting surface", "formula": "Co₂₅Cl₅₀", "other_starts_relaxed_by_dft_lie_higher_by_eV": [0.15], "bonded_neighbours_Å": {"Co73": "Cl74 2.19, Cl75 2.19, Cl63 2.30, Cl45 2.39"}, "bonds_that_tie_it_to_the_surface_Å": {"Co73": [2.19, 2.19, 2.3, 2.39]}, "bader_charges_e": {"Co73": 1.1}, "moments_muB": {"cell": 75.0, "Co73": 2.51, "sizes on the other Co": "2.62 to 2.64"}, "gap_eV": {"r²SCAN+rVV10": 1.24, "HSE06-D3(BJ)": 3.71}, "band_edges_from_the_vacuum_eV": {"r²SCAN+rVV10": {"highest_filled": -6.59, "lowest_empty": -5.35}, "HSE06-D3(BJ)": {"highest_filled": -7.79, "lowest_empty": -4.08}}, "dipole_e_Å": -0.15, "positions_Å": "Cl45 9.24 -4.32 13.93; Cl63 7.39 -1.58 14.16; Co73 8.33 -3.00 15.70; Cl74 10.11 -1.91 16.36; Cl75 6.64 -4.23 16.36"}, {"state": "the surface with 1 CO on its Co atom", "formula": "Co₂₅COCl₅₀", "other_starts_relaxed_by_dft_lie_higher_by_eV": [0.0, 0.0, 0.0, 0.29, 0.49, 0.56], "bonded_neighbours_Å": {"Co73": "C76 1.88, Cl74 2.20, Cl75 2.20, Cl63 2.25"}, "bonds_that_tie_it_to_the_surface_Å": {"Co73": [2.2, 2.2, 2.25]}, "ligands'_bonds_to_metal_atoms_Å": ["CO: C76–Co73 1.88"], "rise_from_its_starting_place_Å": 0.44, "bader_charges_e": {"Co73": 1.16, "C76": 1.08, "sum over the ligands": -0.06}, "moments_muB": {"cell": 75.0, "Co73": 2.44, "sizes on the other Co": "2.62 to 2.64"}, "gap_eV": {"r²SCAN+rVV10": 1.0, "HSE06-D3(BJ)": 2.82}, "band_edges_from_the_vacuum_eV": {"r²SCAN+rVV10": {"highest_filled": -6.29, "lowest_empty": -5.28}, "HSE06-D3(BJ)": {"highest_filled": -7.11, "lowest_empty": -4.28}}, "dipole_e_Å": 0.31, "positions_Å": "Cl63 7.29 -1.43 13.96; Co73 7.61 -1.90 16.14; Cl74 9.79 -1.87 16.33; Cl75 6.73 -3.91 16.33; C76 6.77 -0.64 17.26; O77 6.26 0.11 17.93"}, {"state": "CO", "formula": "CO", "bader_charges_e": {"C1": 1.21}}, {"state": "the surface without its Co atom and 2 Cl", "formula": "Co₂₄Cl₄₈", "other_starts_relaxed_by_dft_lie_higher_by_eV": [1.27], "bonded_neighbours_Å": {"Cl62": "Co15 2.32, Co17 2.32", "Cl45": "Co7 2.42, Co17 2.49, Co15 2.49", "Co17": "Cl62 2.32, Cl63 2.32, Cl47 2.35, Cl49 2.49, Cl45 2.49", "Co15": "Cl62 2.32, Cl72 2.32, Cl44 2.35, Cl60 2.49, Cl45 2.49", "Cl72": "Co10 2.32, Co15 2.32", "Co10": "Cl61 2.32, Cl72 2.32, Cl58 2.35, Cl60 2.49, Cl59 2.49"}, "moments_muB": {"cell": 72.0, "sizes on the other Co": "2.62 to 2.64"}, "gap_eV": {"r²SCAN+rVV10": 1.56, "HSE06-D3(BJ)": 3.9}, "dipole_e_Å": 0.01, "positions_Å": "Co10 17.50 11.90 13.64; Co15 14.56 9.95 13.64; Co17 11.62 8.00 13.64; Cl45 14.06 7.51 13.74; Cl62 12.31 10.15 14.15; Cl72 15.25 12.10 14.15"}, {"state": "CoCl₂(CO)", "formula": "CoCOCl₂", "other_starts_relaxed_by_dft_lie_higher_by_eV": [0.0], "bonded_neighbours_Å": {"Co1": "C4 1.71, Cl2 2.08, Cl3 2.08"}, "bader_charges_e": {"Co1": 1.0, "Cl2": -0.49, "Cl3": -0.49, "C4": 1.11}, "moments_muB": {"molecule": 1.0, "Co1": 0.98}, "homo_lumo_gap_eV": {"r²SCAN+rVV10": 1.56, "HSE06-D3(BJ)": 3.18}, "positions_Å": "Co1 8.06 7.91 8.89; Cl2 9.59 6.88 9.83; Cl3 6.40 9.15 8.71; C4 8.32 7.48 7.25; O5 8.50 7.20 6.16"}, {"state": "CoCl₂", "formula": "CoCl₂", "bonded_neighbours_Å": {"Co1": "Cl2 2.06, Cl3 2.06"}, "bader_charges_e": {"Co1": 1.06, "Cl3": -0.53}, "moments_muB": {"molecule": 3.0, "Co1": 2.58, "Cl2": 0.21, "Cl3": 0.21}}]}, "run_times": ["r²SCAN+rVV10 relaxation in our DFT code, with the learned potential PET-MAD choosing the steps, 15 runs (72 to 77 atoms): 349 to 3,657 s each on 16 vCPUs (AMD EPYC, AMD EPYC 9755, Intel Xeon).", "r²SCAN+rVV10 single point in our DFT code, with a search for lower electronic states, 15 runs (72 to 77 atoms): 265 to 1,080 s each on 16 vCPUs (AMD EPYC, AMD EPYC 9755, Intel Xeon).", "search for low forms with the learned potential PET-MAD and D3(BJ), 6 runs (72 to 77 atoms): 581 to 1,332 s each on 16 vCPUs (AMD EPYC, Intel Xeon).", "search for low forms with the learned potential PET-MAD and D3(BJ) (75 atoms): 936 s on 32 vCPUs (AMD EPYC).", "rev-vdW-DF2 single point in our DFT code, with a search for lower electronic states, 4 runs (72 to 77 atoms): 110 to 640 s each on 16 vCPUs (AMD EPYC, AMD EPYC 9755).", "RPBE single point in our DFT code, with a search for lower electronic states, 4 runs (72 to 77 atoms): 76 to 450 s each on 16 vCPUs (AMD EPYC, AMD EPYC 9755, Intel Xeon 6975P-C).", "HSE06-D3(BJ) single point in our DFT code, with a search for lower electronic states, 4 runs (72 to 77 atoms): 41 to 46 s each on one H100.", "ωB97M-V single point in our DFT code, with a search for lower electronic states, 2 runs (72 to 75 atoms): 138 to 149 s each on one H100.", "anneals by molecular dynamics, and relaxations with a learned potential, and not DFT, 3 runs (72 to 77 atoms): 70 to 146 s each on one shared H100.", "search for a molecule's low forms with the learned potential OrbMol-v2, 3 runs (3 to 5 atoms): 7 to 15 s each on 8 vCPUs (AMD EPYC, Intel Xeon).", "r²SCAN+rVV10 relaxation of a molecule in our DFT code, with the learned potential OrbMol-v2 choosing the steps, 4 runs (2 to 5 atoms): 11 to 153 s each on 16 vCPUs (AMD EPYC).", "r²SCAN+rVV10 single point of a molecule in our DFT code, with a search for lower electronic states, 2 runs (2 to 3 atoms): 36 to 79 s each on 8 vCPUs (AMD EPYC).", "rev-vdW-DF2 single point of a molecule in our DFT code, with a search for lower electronic states, 2 runs (2 to 3 atoms): 18 to 40 s each on 8 vCPUs (AMD EPYC).", "RPBE single point of a molecule in our DFT code, with a search for lower electronic states, 2 runs (2 to 3 atoms): 11 to 25 s each on 8 vCPUs (AMD EPYC).", "HSE06-D3(BJ) single point of a molecule in our DFT code, with a search for lower electronic states (2 atoms): 18 s on 8 vCPUs (AMD EPYC).", "ωB97M-V single point of a molecule in our DFT code, with a search for lower electronic states (2 atoms): 92 s on 8 vCPUs (AMD EPYC).", "ωB97M-V single point in our DFT code, with a search for lower electronic states (72 atoms): 126 s on one H200.", "r²SCAN+rVV10 single point of a molecule in our DFT code, with a search for lower electronic states, 2 runs (5 atoms): 40 to 100 s each on 16 vCPUs (AMD EPYC).", "rev-vdW-DF2 single point of a molecule in our DFT code, with a search for lower electronic states (5 atoms): 27 s on 16 vCPUs (AMD EPYC).", "RPBE single point of a molecule in our DFT code, with a search for lower electronic states (5 atoms): 20 s on 16 vCPUs (AMD EPYC).", "HSE06-D3(BJ) single point of a molecule in our DFT code, with a search for lower electronic states, 2 runs (3 to 5 atoms): 12 to 17 s each on one H200.", "ωB97M-V single point of a molecule in our DFT code, with a search for lower electronic states, 2 runs (3 to 5 atoms): 20 to 27 s each on one H200.", "r²SCAN+rVV10 single point of the bulk crystal in our DFT code, with a search for lower electronic states (3 atoms): 8 s on 16 vCPUs (AMD EPYC).", "rev-vdW-DF2 single point of the bulk crystal in our DFT code, with a search for lower electronic states (3 atoms): 6 s on 16 vCPUs (AMD EPYC).", "RPBE single point of the bulk crystal in our DFT code, with a search for lower electronic states (3 atoms): 6 s on 16 vCPUs (AMD EPYC).", "HSE06-D3(BJ) single point of the bulk crystal in our DFT code, with a search for lower electronic states (3 atoms): 100 s on 16 vCPUs (AMD EPYC).", "ωB97M-V single point of the bulk crystal in our DFT code, with a search for lower electronic states (3 atoms): 30 s on one H200."]}